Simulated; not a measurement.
{"material": "amorphous Ta₄₄Ti₃₀Si₂₁La₅ oxide", "family": "optical oxide films and glasses", "design": {"base": "Ta", "second": "La", "second_percent": 5, "third": "Ti", "third_percent": 30, "fourth": "Si", "fourth_percent": 21}, "nominal_atomic_percent": {"La": 1.56, "O": 68.7, "Si": 6.57, "Ta": 13.77, "Ti": 9.39}, "method": "One cell of this glass, which learned potentials quenched from the melt and DFT then relaxed. One cell's values scatter about the glass's. Springs kept the hot anions from pairing. So fast a quench leaves more disorder than a real glass has, and the composition may really crystallise or unmix. VASP then calculated the cells in r²SCAN+rVV10 at one k-point, without spin. A cell counts as relaxed if no force is over 0.15 eV/Å. A learned potential proposes how the ions follow a strain or a field, and directions in which it slides are pinned. That can leave one cell's modulus a fifth too high. The moduli are Voigt's averages, an upper bound. Neighbours are counted within 1.32 times the cation's usual distance to its three nearest anions, and their means are over the cations. The mean bond length averages each kind of bond's median. The formation energy is from the elements' crystals and molecules, whose runs had their own cutoff and k-meshes, with no correction. The electrons' responses are plain r²SCAN's. The spectrum is of independent electrons on a finer mesh, with the empty bands raised by HSE06's shift. Tauc's line is fitted where α is 30,000 to 200,000 per cm, and no gap is given where it ends well below the cells' lowest transitions. The index is at 633 nm, from ε∞ in a finite field, with that spectrum's dispersion.", "check_against_measurements": {"summary": "Against measurements on dense films and bulk glasses of oxides and oxynitrides, this method's mean error, and its root-mean-square error in a change, were: density 1% low and 5% (45 cases); Young's modulus 18% low and 21% (29 cases); index 1% high and 3% (34 cases); dielectric constant κ 3% low and 37% (76 cases); Tauc gap 13% low and 23% (31 cases, and 1 with no value). Over amorphous materials of all sorts, they were 1% high and 2% for 50 bond lengths, and 1% high and 13% for 53 coordination numbers. No formation energy or thermal conductivity was compared.", "properties": {"density": {"bar": "met", "least_change_taken_as_resolved": "12%"}, "Young's modulus": {"bar": "missed, with an error in a change of 21% (23% among films), against a bar of 11% and 64% for predicting no change", "least_change_taken_as_resolved": "26%"}, "refractive index": {"bar": "missed, with an error in a change of 4.1% among films, against a bar of 3.5% and 19% for predicting no change", "least_change_taken_as_resolved": "7%"}, "dielectric constant κ": {"bar": "missed, with an error in a change of 37% (45% among films), against a bar of 15% and 90% for predicting no change", "least_change_taken_as_resolved": "57%"}, "Tauc gap": {"bar": "missed, with an error in a change of 23%, against a bar of 9% and 39% for predicting no change", "least_change_taken_as_resolved": "26%"}, "mean bond length": {"bar": "missed, with an error in a change of 2.7% among films, against a bar of 2% and 22% for predicting no change", "least_change_taken_as_resolved": "4%"}, "mean coordination number": {"bar": "missed, with an error in a change of 13% (15% among films), against a bar of 10% and 69% for predicting no change", "least_change_taken_as_resolved": "17%"}}}, "atoms_in_the_cell": {"La": 1, "O": 68, "Si": 7, "Ta": 13, "Ti": 10}, "density_g_per_cm3": 5.223, "youngs_modulus_gpa": 81.682, "mean_coordination": 5.161, "mean_bond_length_angstrom": 1.901, "formation_energy_ev_per_atom": -3.088, "bulk_modulus_gpa": 65.532, "shear_modulus_gpa": 31.604, "failures": [], "structure_from_the_learned_potential": {"cubic_cell_side_angstrom": 11.109, "positions_angstrom": {"La": [[1.203, 10.726, 1.262]], "O": [[7.247, 0.578, 7.055], [8.37, 10.232, 4.436], [1.298, 1.49, 10.599], [4.878, 8.9, 2.832], [10.096, 9.428, 1.836], [7.031, 5.106, 2.443], [0.025, 6.474, 6.229], [0.285, 3.89, 10.704], [8.666, 10.145, 10.82], [0.441, 5.015, 2.826], [0.559, 10.158, 3.794], [9.405, 7.84, 10.341], [9.483, 10.666, 8.167], [4.548, 6.689, 1.023], [8.294, 8.104, 3.082], [9.336, 4.028, 1.984], [9.746, 0.973, 6.08], [1.206, 0.761, 6.011], [4.595, 2.88, 0.203], [10.752, 7.485, 3.705], [2.685, 3.34, 2.852], [6.278, 8.02, 4.928], [7.465, 8.942, 7.092], [6.225, 4.848, 10.99], [7.373, 5.923, 6.504], [2.367, 7.16, 2.752], [10.862, 8.328, 8.199], [8.638, 3.786, 6.983], [9.766, 1.703, 10.401], [2.751, 8.254, 8.706], [7.59, 2.903, 0.363], [8.261, 2.797, 4.161], [7.109, 7.281, 0.45], [2.904, 9.099, 0.547], [4.284, 5.425, 3.379], [6.82, 1.089, 9.883], [3.115, 1.208, 1.346], [9.983, 8.946, 5.807], [0.421, 6.326, 10.136], [6.671, 6.548, 8.857], [0.365, 3.292, 6.365], [8.835, 5.195, 10.293], [4.588, 7.093, 7.199], [2.075, 5.149, 4.923], [8.594, 1.016, 1.832], [4.681, 2.038, 8.998], [3.75, 6.069, 9.649], [5.164, 2.56, 2.722], [5.155, 8.517, 10.235], [2.169, 5.718, 7.788], [2.387, 5.126, 0.904], [4.683, 1.071, 6.359], [6.759, 3.75, 8.755], [6.122, 4.093, 5.118], [7.101, 9.715, 1.718], [10.903, 2.065, 4.101], [1.371, 8.758, 6.225], [3.288, 0.061, 10.016], [9.298, 6.537, 1.352], [4.921, 10.18, 8.338], [3.463, 10.091, 5.261], [3.465, 1.075, 3.93], [2.562, 3.464, 9.543], [9.062, 5.342, 4.492], [9.604, 6.099, 8.281], [11.075, 1.939, 1.531], [5.828, 10.923, 4.34], [0.43, 10.087, 10.346]], "Si": [[9.943, 6.355, 9.843], [3.36, 6.817, 8.189], [3.603, 2.047, 2.644], [0.019, 2.355, 11.064], [4.415, 0.266, 4.981], [11.088, 1.82, 5.716], [11.079, 8.042, 6.63]], "Ta": [[5.674, 4.262, 3.352], [10.085, 9.518, 9.462], [7.91, 5.158, 8.186], [8.423, 8.527, 1.065], [5.615, 0.683, 7.993], [1.862, 5.035, 10.296], [9.965, 5.937, 2.992], [9.521, 2.334, 2.812], [5.615, 6.696, 10.53], [9.905, 9.201, 3.78], [6.57, 9.328, 3.59], [3.238, 1.884, 10.442], [2.334, 5.241, 2.997]], "Ti": [[7.984, 4.19, 5.396], [8.277, 0.956, 11.076], [1.674, 10.261, 5.314], [3.668, 9.396, 9.776], [8.623, 10.662, 6.516], [1.099, 5.029, 6.379], [7.892, 4.734, 0.768], [3.68, 8.002, 1.815], [6.108, 2.941, 10.248], [6.409, 7.59, 6.719]]}}, "structure_relaxed_by_dft": {"cubic_cell_side_angstrom": 11.06, "positions_angstrom": {"La": [[1.19, 10.633, 1.167]], "O": [[7.205, 0.611, 7.01], [8.317, 10.235, 4.361], [1.279, 1.526, 10.635], [4.789, 8.903, 2.88], [10.054, 9.367, 1.75], [6.955, 5.176, 2.475], [0.126, 6.545, 6.093], [0.241, 3.921, 10.5], [8.607, 10.082, 10.745], [0.519, 4.96, 2.785], [0.555, 10.195, 3.712], [9.329, 7.782, 10.214], [9.418, 10.608, 8.052], [4.589, 6.655, 1.038], [8.261, 8.12, 3.046], [9.246, 4.183, 1.916], [9.65, 1.014, 6.03], [1.167, 0.912, 5.862], [4.598, 2.838, 0.337], [10.75, 7.509, 3.633], [2.535, 3.109, 2.917], [6.296, 7.902, 4.852], [7.382, 8.925, 7.031], [6.204, 4.83, 10.954], [7.485, 5.922, 6.492], [2.48, 6.997, 2.813], [10.756, 8.236, 8.129], [8.549, 3.695, 6.91], [9.706, 1.685, 10.292], [2.769, 8.247, 8.667], [7.542, 2.825, 0.478], [7.808, 3.008, 3.835], [7.147, 7.068, 0.467], [2.884, 9.005, 0.539], [4.361, 4.978, 3.21], [6.784, 1.049, 9.841], [3.106, 1.079, 1.37], [9.858, 8.907, 5.727], [0.473, 6.38, 10.185], [6.699, 6.481, 8.797], [0.276, 3.361, 6.362], [8.804, 5.196, 10.224], [4.585, 7.042, 7.154], [2.149, 5.045, 4.943], [8.571, 0.921, 1.862], [4.658, 2.064, 9.045], [3.767, 6.051, 9.601], [5.089, 2.273, 2.895], [5.211, 8.491, 10.201], [2.138, 5.722, 7.794], [2.421, 4.997, 0.906], [4.676, 1.153, 6.355], [6.809, 3.675, 8.779], [6.039, 4.199, 5.208], [6.982, 9.605, 1.641], [10.571, 2.264, 4.098], [1.279, 8.951, 6.182], [3.218, 0.056, 9.996], [9.294, 6.574, 1.348], [4.92, 10.183, 8.338], [3.504, 10.0, 5.516], [3.317, 0.799, 3.969], [2.582, 3.444, 9.53], [9.218, 5.234, 4.507], [9.749, 5.869, 8.21], [10.887, 2.142, 1.497], [5.818, 10.84, 4.397], [0.431, 10.054, 10.195]], "Si": [[9.975, 6.31, 9.765], [3.35, 6.805, 8.142], [3.519, 1.861, 2.731], [11.026, 2.409, 10.96], [4.415, 0.201, 5.068], [10.945, 1.919, 5.672], [11.019, 8.088, 6.552]], "Ta": [[5.889, 3.927, 3.394], [9.995, 9.488, 9.37], [7.954, 5.073, 8.218], [8.397, 8.51, 1.007], [5.608, 0.746, 8.008], [1.874, 5.024, 10.25], [10.033, 5.895, 2.978], [9.324, 2.424, 2.701], [5.578, 6.643, 10.448], [9.881, 9.212, 3.723], [6.541, 9.268, 3.556], [3.233, 1.883, 10.474], [2.458, 5.058, 3.015]], "Ti": [[7.922, 4.317, 5.406], [8.205, 1.01, 11.039], [1.737, 10.377, 5.219], [3.69, 9.37, 9.756], [8.538, 10.643, 6.412], [1.092, 5.046, 6.352], [7.851, 5.094, 0.865], [3.678, 7.936, 1.836], [6.117, 2.946, 10.33], [6.4, 7.538, 6.652]]}}, "run_times": ["melt and quench on the learned potential PET-MAD-S 1.6 (with VASP's single points, to correct its pressure), 6 runs (96 to 102 atoms): 5,563 to 8,543 s each on 4 vCPUs (AMD EPYC, Intel Xeon).", "r²SCAN+rVV10 relaxation in VASP, 6 runs (96 to 102 atoms): 880 to 2,729 s each on 16 vCPUs (AMD EPYC).", "r²SCAN response to a field in VASP, 4 runs (96 to 102 atoms): 1,698 to 3,211 s each on 16 vCPUs (AMD EPYC, Intel Xeon).", "r²SCAN+rVV10 force constants in VASP, 4 runs (96 to 102 atoms): 815 to 1,132 s each on 16 vCPUs (AMD EPYC, Intel Xeon).", "r²SCAN+rVV10 elastic constants in VASP, 6 runs (96 to 102 atoms): 1,211 to 3,694 s each on 16 vCPUs (AMD EPYC).", "HSE06 levels in VASP, 4 runs (96 to 102 atoms): 177 to 398 s each on 16 vCPUs (AMD EPYC, Intel Xeon).", "r²SCAN optical spectrum in VASP, 4 runs (96 to 102 atoms): 564 to 1,026 s each on 16 vCPUs (AMD EPYC, Intel Xeon).", "r²SCAN response to a field in VASP (again, by damped steps, as the Born charges had missed their sum rule) (102 atoms): 4,417 s on 16 vCPUs (AMD EPYC)."]}